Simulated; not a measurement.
{"formula": "Co3Pt", "space_group": "I4/mmm", "property": "optical response and colour of a metal", "method": {"name": "r²SCAN", "program": "dft", "known_error": "In our tests on 21 metals, its reflectance near 633 nm missed the measured one by 4 percentage points in the median, but by 19 to 28 in copper, TiN and AuAl₂, and in an earlier test by 38 in VN."}, "notes": ["The spectrum is that of independent particles, without local fields or spin–orbit coupling. The free electrons' damping isn't calculated, but taken as 0.1 eV. The transitions between bands are smeared by 0.1 eV, and their lifetimes, which would smooth peaks and dips, are left out.", "A reflectance is a flat surface's at normal incidence, and the colour is that of its mirror reflection in daylight. They and ε are means over polarisations. The film is free-standing and has that mean ε, and the sunlight is AM1.5G. The sphere is far smaller than the wavelength, and a value for a range is a mean over photon energy. The dip is the lowest clear local minimum from 390 to 750 nm, and its place is only rough.", "These are the figures of the magnetic order that is given, and can change much with that order. The plasma energy and colour can be far off if the moments are false.", "The lowest plasmon is taken as the first energy at which ε₁ rises through zero with an ε₂ under 2, or under 5 if that zero is sharp.", "The remaining notes are on the crystal's structure and ground state.", "r²SCAN puts the magnetic metals Cr, Fe and Co too low in energy beside many of their compounds, so one that has been made can seem unstable, most of all where that element is among its competing phases.", "r²SCAN can give a metal moments that are too large, or that the real one lacks, and can choose the wrong order."], "caution": "The crystal's structure or ground state is in some doubt; see the notes after the results.", "structure": {"cell": {"a": 3.66, "c": 7.257}, "sites": [["Co", "2a", 0, 0, 0], ["Co", "4d", 0, 0.5, 0.25], ["Pt", "2b", 0, 0, 0.5]], "relaxed_in": "r²SCAN", "starting_structure": "a calculated one from the Alexandria database"}, "values": {"unscreened_plasma_energy_of_free_electrons_eV": 6.48, "least_unscreened_plasma_energy_over_polarisations_eV": 6.4, "polarisation_of_plasmon_and_onset": "none, as they are those of the mean ε", "lowest_plasmon_eV": null, "interband_onset_eV": null, "reflectance_percent": {"450 nm": 63, "550 nm": 64, "633 nm": 65, "650 nm": 65}, "permittivity_at_633_nm": {"ε1": -9.6, "ε2": 25}, "dip_in_reflectance": {"wavelength_nm": 500, "reflectance_percent": 58}, "interband_ε2": {"0.5 eV": 82, "0.75 eV": 58, "1 eV": 39, "1.25 eV": 33, "1.5 eV": 26, "2 eV": 24, "3 eV": 16, "5 eV": 6.4}, "plasmonic_quality_−ε1/ε2_at_633_nm": 0.39, "colour_CIELAB": {"L*": 83, "a*": 3, "b*": 0, "C*": 3}, "sunlight_absorbed_by_an_opaque_piece_percent": 30, "daylight_through_a_10_nm_film_percent": 19, "width_of_hyperbolic_range_eV": 0.0, "absorption_of_a_small_sphere_in_water_um2_per_um3": {"400 to 700 nm": 12, "700 to 1350 nm": 3.7}, "mean_interband_ε2_from_800_to_2500_nm": 45}, "ground_state": {"method": "r²SCAN", "program": "dft", "energy_above_hull_meV_per_atom": 51, "magnetic_order": "ferromagnetic"}, "notes_on_the_results": {"notes": ["The free electrons' plasma energy is 6.48 eV (6.4 across c and 6.6 along c). The mean ε₁ first rises through zero at 10.30 eV, but with an ε₂ of 2.4 that is too damped to count as a plasmon. With such a loss a zero counts only if its width is under a fifth of its energy, and this one's width is more than that energy. The mean ε has no plasmon up to 24 eV.", "The mean ε₂ of the transitions between bands is already over 1 at 0.3 eV, the lowest energy that is looked at, so no onset is given.", "The absorption of a small sphere of it in water has no strong, clear peak between 0.5 and 5 eV, but rises to 82 μm² per μm³ by 5 eV. The sphere's plasmon needs ε₁ near −3.5 and a small ε₂.", "The remaining notes are on the crystal's structure and ground state.", "The crystal lies 51 meV per atom above another structure of this formula, one from the Materials Project in space group P6_3/mmc."]}, "run_times": {"this_property": ["r²SCAN single point with independent-particle optics (4 atoms, 4,500 k-points, 2,250-point k-mesh for the optics, 76 bands, k·p interpolation between the k-points, spin-polarised): 2.8 min on 4 vCPUs (AMD EPYC)."]}}